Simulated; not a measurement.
{"formula": "ScZr2P2", "space_group": "P4/mbm", "property": "orbital make-up of the electronic states", "method": {"name": "r²SCAN, with Löwdin's projections of the states", "program": "our DFT code", "known_error": "In our tests on 61 crystals, our DFT code and VASP agreed within 0.05 eV on a centre and 1 point on a share nine times in ten, but another choice of orbitals often changes a share by 10 to 60% of itself, and typically moves a centre by 0.1 eV, or by 0.3 for an early metal's d and 0.7 for a metal's p."}, "notes": ["Our DFT code projects the states on free atoms' orbitals, made orthogonal by Löwdin's method, and our own script averages over energy, so counts and shares are approximate.", "A shell's centre is the mean energy of the middle 80% of its filled states, over all its element's atoms, and its marks are the means around their 10% and 90% points. Its count includes its share of the bonds, so a formally empty shell has one too.", "Energies are from the Fermi level, and states are counted down to −17 eV. A shell may have gaps between its marks, so its centre is a mean and needn't be a level. Weight in a distant band can pull a mark far out, and the centre too.", "Densities of states are of both spins, and are converged to about 5%, except beside narrow peaks and in dips. Those at the Fermi level are averaged over about 0.1 eV, so beside a steep edge they take in its tail.", "The rest of the states lies in shells that aren't named, such as most elements' outer s, or in no orbital, as between the atoms. Most metals' empty p shells aren't projected on, so their neighbours' counts and shares take in part of that weight.", "The d shell of Sc is wide enough to take in part of the neighbours' states, so its weight in the filled states and at the Fermi level can be too high."], "values": {"filled_shells": {"Sc 3d": {"electrons_per_atom": 1.9, "centre_eV": -1.7, "lower_mark_eV": -6.0, "upper_mark_eV": -0.2}, "Zr 4d": {"electrons_per_atom": 3.2, "centre_eV": -2.41, "lower_mark_eV": null, "upper_mark_eV": -0.3}, "P 3p": {"electrons_per_atom": 3.8, "centre_eV": -3.93, "lower_mark_eV": -5.6, "upper_mark_eV": -2.0}}, "states_at_the_fermi_level_per_eV_per_atom": 0.45, "mean_states_per_eV_per_atom_in_ranges_from_the_fermi_level": {"−1.5 to 0 eV": 0.63, "−0.3 to 0 eV": 0.87, "0 to 0.3 eV": 0.28, "0 to 1.5 eV": 0.52}, "shares_at_the_fermi_level_percent": {"Zr 4d": 56, "Sc 3d": 30, "P 3p": 4, "the rest": 10}, "states_at_the_fermi_level_per_eV_per_atom_of_its_element": {"Sc 3d": 0.67, "Zr 4d": 0.63, "P 3p": 0.043}}, "structure": {"cell": {"a": 7.091, "c": 3.565}, "sites": [["Sc", "2a", 0, 0, 0], ["Zr", "4h", 0.1555, 0.6555, 0.5], ["P", "4g", 0.3565, 0.8565, 0]], "relaxed_in": "r²SCAN", "starting_structure": "a calculated one from the Alexandria database"}, "ground_state": {"method": "r²SCAN", "program": "our DFT code", "energy_above_hull_meV_per_atom": 56, "magnetic_order": "none"}, "notes_on_the_results": {"notes": ["Part of Zr 4d lies far down, among the s bands, which pull its lower mark down to −7.3 eV, so that isn't given as a value.", "Within 1.5 eV of the Fermi level the density of states, per eV and atom and averaged over about 0.1 eV, is highest (1.06) at −0.35 eV. It stays above half of that from −0.58 to −0.03 eV. Within 1.5 eV of the Fermi level it is lowest (0.19) at −0.85 eV."]}, "run_times": {"this_property": ["Our DFT code, r²SCAN single point with density of states (10 atoms, 250 k-points, 1,800-point k-mesh for the density of states): 24 s on 16 vCPUs (Intel Xeon)."]}}